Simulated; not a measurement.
{"title": "Electromigration: the electrons' wind on Si as it jumps into a vacancy of Mo3Si", "method": "Plane-wave PAW DFT, at 570 eV with a Fermi–Dirac smearing of 0.1 eV and no spin–orbit coupling, in a cell of 128 sites at the cold lattice. r²SCAN relaxed this named jump's ends, from shaken starts, and its path, by a nudged elastic band of five images that also tried three routes to the side, and searched its start and top for lower electronic states. Other routes through the crystal weren't searched here. On a spline through that band, and with no further relaxation, 15 images (half of them by symmetry) gave self-consistent Hamiltonians on 4×4×4 k-points, which the program projected on s, p and d orbitals on 2×2×2. The highest energy is that of a parabola through the top three. The wind is from our own script, and not from that program. It sets each Hamiltonian into the infinite crystal, solves for the scattered waves at the Fermi level (broadened by 0.06 eV) to all orders, fills them as a current would with one relaxation time for all, and sums their work on the atom and its yielding neighbours. Between images it interpolates the Hamiltonians by a cubic, and takes more points of that wherever the force peaks. PBEsol, RPBE and LAK take the same path, scaled to each one's own volume of the crystal, and start from the same spin state. This is a jump in the bulk, whereas atoms in a thin line mostly move along its boundaries and faces. LAK's energies aren't given.", "our tests": "From cells of 64 sites to ones of 108 or 125, r²SCAN's K changed by 1 to 11% for the own atoms of Al, Cu and Mo, by 9 µΩ·cm (over half of a value near zero) for Rh's, and by 40% for Ni in NiAl. From about 100 sites to twice as many, it changed by 7% for that jump and by 4% for one of Al in CuAl2. Twice as many images changed it by 2% or less for Mn in Cu and Nb in Al3Nb, by 3 and 12 µΩ·cm (17% and nearly all, of values near zero) for Ir in IrAl and Rh in RhSi, and by 6 to 48% for Co in Cu, Rh, Ir, W and Co2Si, whose electronic state seems to switch on the way. A band of 11 images changed it by at most 5% in five crooked jumps, and twice the broadening raised Mo's by 11%. On unrelaxed jumps in PBEsol, a rough second route through the program's own linear response gave the force at the top within about 15% in Cu and Al and 35% in Mo. The single relaxation time is untested, and matters most where electrons and holes nearly cancel.", "lab check": "This method missed its lab check. Against 14 firmly measured effective charges times resistivities, nearly all in noble or simple metals, the main method had the wrong sign in 1 (sodium, whose cold cell distorted), and erred by a factor of 1.7 on average, with a wrong sign counted as tenfold. Against 14 less certain ones it had the wrong sign in 4, and the factor was 3.3. In transition metals its sign was wrong in 3 of 4. Most measurements include the direct force, and laboratories differ severalfold. We found none for Ru, Mo, Rh, Ir, W or a compound.", "host": {"formula": "Mo3Si", "structure": "A15", "space group": "Pm-3n (223)", "a, b and c in r²SCAN, Å": [4.884, 4.884, 4.884]}, "jump": {"sites": "from the Si site to another", "length, Å": 4.23, "in units of a, b and c": [0.5, 0.5, 0.5], "its path, in r²SCAN": "With its copies this jump leads through the whole crystal."}, "result": {"about": "K is the current's work over the whole jump, divided by the jump's length, the charge e and the current density. It's negative where the atom is pushed along the electrons' flow, towards the anode, and K over the metal's resistivity is the wind's part of this jump's effective charge Z*. The field's direct force isn't in it. An element's measured Z* combines all the jumps that carry it through the crystal, and a solute's also has the flow of vacancies around it.", "the wind's coefficient K, in µΩ·cm, for a current along the jump": {"r²SCAN": 110, "PBEsol": 110, "RPBE": 108, "LAK": 112}, "K with the Fermi level 0.05 eV lower and higher, in r²SCAN": [114, 107], "direction": "As calculated, with the current along the jump, the wind pushes it against the electrons' flow in each method, and their range is 4% of their mean. K's real sign may be the opposite, since this method often had the wrong sign against the few, uncertain measurements in transition metals. This record's doubts may reach the sign too.", "the size of its mean force at 10 MA/cm², in r²SCAN, eV/µm": 0.11, "the highest energy over the start, with no current, eV": {"r²SCAN": 7.2, "PBEsol": 7.2, "RPBE": 6.61}, "rates": {"about": "The common logarithm of (kT/h) exp(−E/kT), per second, for this jump once the vacancy is there, with the highest energy as E. The prefactor is assumed, so it may be a power of ten or two off. In our tests, larger cells changed such barriers by up to 7%, or by up to about 2.5 powers of ten at 105 °C.", "105 °C": {"r²SCAN": -83.1, "PBEsol": -83.1, "RPBE": -75.2}, "400 °C": {"r²SCAN": -40.8, "PBEsol": -40.8, "RPBE": -36.3}}}, "along the path, in r²SCAN": {"the atom's progress along the jump at each image, Å": [0.01, 0.27, 0.54, 0.83, 1.13, 1.45, 1.78, 2.11, 2.45, 2.78, 3.1, 3.4, 3.69, 3.96, 4.22], "energy at each image, eV": [0.0, 0.37, 1.35, 2.77, 4.43, 5.95, 6.91, 7.2, 6.91, 5.95, 4.43, 2.77, 1.35, 0.37, 0.0], "K in each stretch between images, µΩ·cm": [17, 10, 21, 64, 129, 204, 270, 270, 204, 129, 64, 21, 10, 17], "its nearest atoms in r²SCAN, Å": {"at the start": ["3 Mo at 2.72", "8 Mo at 2.73", "1 Mo at 2.74"], "at the top": ["3 Mo at 2.26"]}, "the whole defect's resistivity, µΩ·cm per at.%": {"by our script, with Ziman's formula, along the jump": {"at the start": 9.56, "at the middle image": 41.5}, "at the start, as a mean over directions": {"by that formula": 9.56, "by the program's own solver, in r²SCAN": 7.03}}}, "doubts": ["Some of these results are doubtful; see the notes after them."], "series": ["The electrons' wind on the host atoms in conductors for wiring"], "structures, in r²SCAN": {"crystal": {"primitive vectors, Å": [[4.8844, 0.0, 0.0], [0.0, 4.8844, 0.0], [0.0, 0.0, 4.8844]], "atoms, Å": ["Si 0 0 0", "Si 2.4422 2.4422 2.4422", "Mo 2.4422 0 3.6633", "Mo 2.4422 0 1.2211", "Mo 0 1.2211 2.4422", "Mo 0 3.6633 2.4422", "Mo 1.2211 2.4422 0", "Mo 3.6633 2.4422 0"], "supercell, in primitive vectors": [[2, 0, 2], [0, 2, 2], [0, -2, 2]]}, "the jump's two sites, Å": [[0.0, 0.0, 0.0], [2.4422, 2.4422, 2.4422]], "the atom and its nearest at the start, from its first site": ["Si 0.003 0.004 0.002", "Mo -1.208 2.442 0.001", "Mo 2.443 0.001 -1.21", "Mo 0.001 -1.208 2.443", "Mo 1.221 -2.44 0.001", "Mo 0.001 1.221 -2.442", "Mo 0.026 1.233 2.442", "Mo 1.233 2.444 0.025", "Mo -2.441 0.002 1.223", "Mo 2.443 0.027 1.234", "Mo 0.001 -1.22 -2.442", "Mo -2.442 0.002 -1.222", "Mo -1.22 -2.443 0.001", "Si 2.443 2.443 -2.42", "Si -2.42 2.443 2.443", "Si 2.443 -2.42 2.442", "Si 2.443 -2.442 -2.442", "Si -2.442 2.443 -2.442", "Si -2.442 -2.442 2.443", "Si -2.442 -2.441 -2.441"], "the atom and its nearest at the top, from its first site": ["Si 1.22 1.225 1.219", "Mo 1.221 2.818 -0.378", "Mo -0.372 1.219 2.817", "Mo 2.814 -0.373 1.222", "Mo -1.189 2.421 0.014", "Mo 0.021 3.633 2.427", "Mo 3.633 2.427 0.019", "Mo 2.422 0.014 -1.191", "Mo 2.43 0.018 3.633", "Mo 0.013 -1.192 2.425", "Mo 2.446 4.896 1.203", "Mo -0.002 1.24 -2.456", "Mo 1.202 2.443 4.896", "Mo -2.454 -0.002 1.24", "Mo 4.896 1.202 2.444", "Mo 1.239 -2.453 -0.002"]}, "notes_on_the_results": {"doubts": ["Our script's resistivity of the defect at rest is 36% above that of the program's own solver, so its models or its single relaxation time may not suit this case."]}, "run_times": ["r²SCAN relaxation of the perfect crystal (8 atoms): 7 s on 8 vCPUs (AMD EPYC).", "r²SCAN relaxations and nudged elastic band in the DFT code, in which at least one calculation stopped for want of memory (127 atoms): 7,254 s on 16 vCPUs (AMD EPYC).", "r²SCAN relaxations and nudged elastic band in the DFT code (127 atoms): 304 s on one H200.", "r²SCAN single points along a jump, with their models in local orbitals, in the DFT code (127 atoms): 2,211 s on 32 vCPUs (AMD EPYC).", "PBEsol stresses of the perfect crystal, for its volume, in the DFT code (8 atoms): 12 s on 8 vCPUs (AMD EPYC).", "PBEsol single points along a jump, with their models in local orbitals, in the DFT code (127 atoms): 2,323 s on 32 vCPUs (Intel Xeon).", "RPBE stresses of the perfect crystal, for its volume, in the DFT code (8 atoms): 12 s on 8 vCPUs (AMD EPYC).", "RPBE single points along a jump, with their models in local orbitals, in the DFT code (127 atoms): 3,749 s on 32 vCPUs (AMD EPYC 9755).", "LAK stresses of the perfect crystal, for its volume, in the DFT code (8 atoms): 23 s on 8 vCPUs (AMD EPYC).", "LAK single points along a jump, with their models in local orbitals, in the DFT code (127 atoms): 3,847 s on 32 vCPUs (AMD EPYC 9755).", "r²SCAN residual resistivity in the DFT code (127 atoms): 318 s on 16 vCPUs (AMD EPYC)."]}